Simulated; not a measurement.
{"formula": "NaSiBO4", "space_group": "P6_3", "property": "spin–orbit splittings at the band edges", "method": {"name": "r²SCAN with spin–orbit coupling", "program": "dft", "known_error": "In our tests on 11 semiconductors with no atom heavier than tellurium, r²SCAN's split-off energies were typically 5% under the measured ones (in Carrier and Wei, arXiv:cond-mat/0403409), while its gaps are usually too narrow, and its spin splittings have had only one test against measurement (Sakano et al., arXiv:1205.3005)."}, "notes": ["The bands, and so the gap, were made self-consistent with spin–orbit coupling, with no atom moved.", "The remaining notes are on the crystal's structure and ground state.", "A real form can lie above another if it is made at high pressure or temperature. DFT can also misrank two forms, as r²SCAN puts rutile above anatase, and hcp Co above bcc.", "The gap in r²SCAN is typically 20 to 30% too narrow, by our tests."], "caution": "The crystal's structure or ground state is in some doubt; see the notes after the results.", "structure": {"cell": {"a": 8.031, "c": 7.693}, "sites": [["Na", "2a", 0, 0, 0], ["Na", "2b", "1/3", "2/3", 0.0326], ["Na", "2b", "1/3", "2/3", 0.464], ["Si", "6c", 0.0221, 0.339, 0.7187], ["B", "6c", 0.0184, 0.3383, 0.3387], ["O", "6c", 0.0731, 0.5295, 0.2642], ["O", "6c", 0.0933, 0.3677, 0.5184], ["O", "6c", 0.1127, 0.2521, 0.2401], ["O", "6c", 0.1903, 0.7902, 0.8401]], "relaxed_in": "r²SCAN", "starting_structure": "a calculated one from the Materials Project"}, "values": {"r²SCAN_gap_without_the_coupling_eV": 6.3, "r²SCAN_gap_with_the_coupling_eV": 6.3, "valence_top_at": "Γ", "conduction_bottom_at": "Γ", "valence_spin_splitting_meV": 0, "valence_spin_splitting_coefficient_α_eV_Å": "under 0.05", "conduction_spin_splitting_meV": 0, "conduction_spin_splitting_coefficient_α_eV_Å": "under 0.05"}, "ground_state": {"method": "r²SCAN", "program": "dft", "energy_above_hull_meV_per_atom": 9, "magnetic_order": "none"}, "notes_on_the_results": {"notes": ["Without the coupling, neither edge is a threefold level that lies clear of the other bands, so no split-off energy is given.", "Spins at the valence edge: the band's two branches lie within 1 meV of each other. Near Γ they have no splitting that is linear in k, or one with a coefficient under 0.05 eV Å.", "Spins at the conduction edge: the band's two branches lie within 1 meV of each other. Near Γ they have no splitting that is linear in k, or one with a coefficient under 0.05 eV Å.", "The remaining notes are on the crystal's structure and ground state.", "The crystal lies 9 meV per atom above another structure of this formula, in space group P2_1/c."]}, "run_times": {"this_property": ["r²SCAN+SOC single point with band energies (42 atoms, 3×3×3 k-mesh, with a search for the band edges over many further k-points): 1.7 min on 16 vCPUs (AMD EPYC)."]}}